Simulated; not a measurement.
{"formula": "C17H14O3", "space_group": "Cmc2_1", "property": "Bader charges", "method": {"name": "r²SCAN+rVV10, with Bader's analysis of the density", "program": "our DFT code", "known_error": "In our tests on over 100 crystals, our DFT code's and VASP's mean charges of an element differed by 0.01 e in the median, and by about 0.3 e at most, in perchlorates, where our DFT code's match a calculation with all the electrons."}, "notes": ["Sites are numbered by element in the order of the structure's list, and are given only where an element's atoms differ by 0.05 e or more.", "A Bader charge is not an oxidation state: in a salt it's usually smaller, and in an alloy it also counts how the atoms share the space.", "Our own script averages the atoms' charges, and gives any maximum of the density on a bond between two like atoms of a non-metal or metalloid to those atoms.", "The remaining notes are on the crystal's structure and ground state.", "In a crystal of molecules, the gap in r²SCAN+rVV10 was typically 35 to 45% narrower than by G₀W₀ in our tests."], "structure": {"cell": {"a": 29.46, "b": 5.97, "c": 6.826}, "sites": [["C", "4a", 0, 0.0192, 0], ["C", "8b", 0.0401, 0.3402, 0.419], ["C", "8b", 0.0423, 0.1214, 0.4911], ["C", "8b", 0.0786, 0.471, 0.3938], ["C", "8b", 0.0849, 0.0383, 0.5394], ["C", "8b", 0.1206, 0.385, 0.4434], ["C", "8b", 0.1243, 0.1666, 0.5157], ["C", "8b", 0.1691, 0.0642, 0.5588], ["C", "8b", 0.2097, 0.2161, 0.5681], ["H", "4a", 0, 0.1257, 0.1297], ["H", "4a", 0, 0.1375, 0.8766], ["H", "8b", 0.0751, 0.3619, 0.8339], ["H", "8b", 0.0884, 0.1308, 0.0954], ["H", "8b", 0.1503, 0.4896, 0.4251], ["H", "8b", 0.203, 0.3633, 0.6585], ["H", "8b", 0.2177, 0.2758, 0.4205], ["H", "8b", 0.2388, 0.1249, 0.6242], ["O", "4a", 0, 0.4392, 0.3653], ["O", "8b", 0.1729, 0.1382, 0.0831]], "relaxed_in": "r²SCAN+rVV10", "starting_structure": "a measured one from the Crystallography Open Database"}, "values": {"mean_charges_e": {"C": 0.16, "H": 0.07, "O": -1.2}, "charges_of_unlike_sites_e": {"C1": 0.02, "C2": 0.44, "C3": 0.0, "C4": 0.0, "C5": -0.04, "C6": -0.01, "C7": -0.03, "C8": 1.02, "C9": -0.06, "H1": 0.04, "H2": 0.05, "H3": 0.08, "H4": 0.09, "H5": 0.09, "H6": 0.04, "H7": 0.06, "H8": 0.05}, "mean_basin_volumes_Å3": {"C": 9.4, "H": 6.2, "O": 17.2}}, "ground_state": {"method": "r²SCAN+rVV10", "program": "our DFT code", "energy_above_hull_meV_per_atom": 186, "magnetic_order": "none"}, "notes_on_the_results": {"notes": ["The remaining notes are on the crystal's structure and ground state.", "Its volume ends 8% smaller than in the measured structure from which it began. The calculation leaves out thermal and zero-point expansion."]}, "run_times": {"this_property": ["Our DFT code, r²SCAN+rVV10 single point with Bader charges (68 atoms, 80 k-points): 29 s on 16 vCPUs (AMD EPYC)."]}}